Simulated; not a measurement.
{"formula": "Na2Pt(BO3)2", "space_group": "R-3", "property": "effective masses", "method": {"name": "r²SCAN without spin–orbit coupling or phonons, as the bare bands' conductivity masses, averaged over each edge's carriers at 300 K", "program": "The DFT code and BoltzTraP2 26.3.1", "known_error": "We have no test on the edges of a gap that may lie between d levels, whose masses depend strongly on the functional."}, "notes": ["A carrier's mass is the harmonic mean over directions.", "The distance to the next band is the least at one k-point, among the states within 0.1 eV of the edge.", "Spin–orbit coupling on its heavy atoms can change the masses markedly.", "Coordinates of k are in the reciprocal axes of the conventional cell.", "The remaining notes are on the crystal's structure and ground state.", "In our tests on compounds of Rh, Ir, Pd, Pt or Au with oxygen or a halogen, the gap in r²SCAN was typically 30 to 50% narrower than HSE06's, which may itself be too wide."], "structure": {"cell": {"a": 4.885, "c": 16.324}, "sites": [["Na", "6c", 0, 0, 0.1879], ["Pt", "3a", 0, 0, 0], ["B", "6c", 0, 0, 0.4009], ["O", "18f", 0.0313, 0.4104, 0.2603]], "relaxed_in": "r²SCAN", "starting_structure": "a calculated one, made by putting other elements into a structure from the Materials Project or the Crystallography Open Database and relaxing it with the learned potential PET-OMat"}, "values": {"electron_mass_mₑ": 2.6, "electron_masses_by_direction_mₑ": {"in the ab plane": 2.6, "along c": 2.5}, "electron_density_of_states_mass_mₑ": 5.4, "effective_density_of_conduction_states_at_300_K_per_cm3": 3.1e+20, "conduction_bottom_at": "zone-boundary point k = (0, 0.5, 1)", "distance_to_the_next_conduction_band_eV": 0.55, "hole_mass_mₑ": 2.9, "hole_masses_by_direction_mₑ": {"in the ab plane": 3.1, "along c": 2.6}, "hole_density_of_states_mass_mₑ": 9.0, "effective_density_of_valence_states_at_300_K_per_cm3": 6.8e+20, "valence_top_at": "zone-boundary point k = (0, 0.5, 1)", "distance_to_the_next_valence_band_eV": 0.06}, "ground_state": {"method": "r²SCAN", "program": "dft", "energy_above_hull_meV_per_atom": 11, "magnetic_order": "none"}, "run_times": {"this_property": ["r²SCAN single point with band energies, 3 runs (11 atoms, 98 k-points): from 9 s (bands at 78 k-points) to 13 s (bands at 114 k-points) on 4 vCPUs (Intel Xeon), summing to 31 s.", "r²SCAN single point with band energies, 3 runs (11 atoms, 98 k-points): from 3 s (bands at 280 k-points) to 10 s (bands at 320 k-points) on 16 vCPUs, summing to 21 s.", "BoltzTraP2, band interpolation and Boltzmann transport (11 atoms, 5 bands, 440 irreducible k-points): 9 s on 4 vCPUs (Intel Xeon).", "Together these used 8.3 vCPU-minutes."]}}